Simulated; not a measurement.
{"formula": "WPt", "space_group": "Pmma", "property": "plasma frequency and Fermi velocity", "method": {"name": "r²SCAN", "program": "The DFT code and BoltzTraP2 26.3.1", "known_error": "In our tests on 28 metals, its plasma frequencies missed the measured ones by 13% in the median and were mostly too high, most of all in the magnets Fe and FeSn, at 1.7 and 2.6 times the measured."}, "notes": ["BoltzTraP2 interpolated the bands from 528 irreducible k-points. The sums over the Fermi surface are at 300 K, without spin–orbit coupling. The plasma frequency is Drude's, unscreened. All electrons are taken to have one mean free path λ, which isn't calculated. Correlations that make electrons heavier are left out."], "values": {"plasma_frequency_eV": 5.14, "rms_fermi_velocity_1e5_m_per_s": 5.11, "resistivity_times_mean_free_path_1e-16_ohm_m2": 10.6, "lowest_plasma_frequency_eV": 3.13, "highest_plasma_frequency_eV": 6.56, "resistivity_times_mean_free_path_along_best_axis_1e-16_ohm_m2": 7.58, "resistivity_times_mean_free_path_along_worst_axis_1e-16_ohm_m2": 23.4}, "structure": {"cell": {"a": 4.485, "b": 2.74, "c": 4.963}, "sites": [["W", "2e", 0.25, 0, 0.1626], ["Pt", "2f", 0.25, 0.5, 0.6626]], "relaxed_in": "r²SCAN", "starting_structure": "a calculated one from the Alexandria database"}, "ground_state": {"method": "r²SCAN", "program": "dft", "energy_above_hull_meV_per_atom": 18, "magnetic_order": "none"}, "notes_on_the_results": {"notes": ["The plasma frequency is 6.56 eV along b, 5.13 along a and 3.13 along c, with a root mean square of 5.14. On their own k-mesh, these sums have 0.59 states per eV and atom at the Fermi level.", "The resistivity times λ is 7.58 × 10⁻¹⁶ Ω m² along b, 9.22 along a and 23.4 along c, with a harmonic mean of 10.6."]}, "run_times": {"this_property": ["r²SCAN single point with band energies, 3 runs (4 atoms, 672 k-points): from 12 s (bands at 208 k-points) to 15 s (bands at 528 k-points) on 4 vCPUs (AMD EPYC), summing to 40 s.", "BoltzTraP2, band interpolation and Boltzmann transport, 2 runs (4 atoms, 6 bands): 15 s (208 irreducible k-points) and 17 s (528 irreducible k-points) on 4 vCPUs (AMD EPYC).", "Together these used 4.8 vCPU-minutes."]}}